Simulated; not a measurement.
{"formula": "CsK2AlAs2", "space_group": "Ibam", "property": "orbital make-up of the electronic states", "method": {"name": "r²SCAN+rVV10, with Löwdin's projections of the states", "program": "our DFT code", "known_error": "In our tests on 61 crystals, our DFT code and VASP agreed within 0.05 eV on a centre and 1 point on a share nine times in ten, but another choice of orbitals often changes a share by 10 to 60% of itself, and typically moves a centre by 0.1 eV, or by 0.3 for an early metal's d and 0.7 for a metal's p."}, "notes": ["Our DFT code projects the states on free atoms' orbitals, made orthogonal by Löwdin's method, and our own script averages over energy, so counts and shares are approximate.", "A shell's centre is the mean energy of the middle 80% of its filled states, over all its element's atoms, and its marks are the means around their 10% and 90% points. Its count includes its share of the bonds, so a formally empty shell has one too.", "Energies are from the valence-band top, and states are counted down to −17 eV. A shell may have gaps between its marks, so its centre is a mean and needn't be a level. Weight in a distant band can pull a mark far out, and the centre too.", "The shares of the highest filled and the lowest empty state are means over any states that are degenerate with them. Those within 0.3 eV can differ, since a flatter band nearby can outweigh that state.", "The empty d shell of Cs isn't projected on, so the other atoms' shares take in part of that weight.", "These states are calculated without spin–orbit coupling, which would split Cs 5p."], "caution": "Some of these results are doubtful; see the notes after them.", "structure": {"cell": {"a": 8.656, "b": 13.596, "c": 6.793}, "sites": [["Cs", "4a", 0, 0, 0.25], ["K", "8j", 0.1846, 0.3179, 0], ["Al", "4b", 0.5, 0, 0.25], ["As", "8j", 0.1635, 0.5926, 0]], "relaxed_in": "r²SCAN+rVV10", "starting_structure": "a calculated one from the Alexandria database"}, "values": {"filled_shells": {"Cs 5p": {"electrons_per_atom": 5.9, "centre_eV": -10.02, "lower_mark_eV": -11.2, "upper_mark_eV": -9.1}, "K 3p": {"electrons_per_atom": 6.0, "centre_eV": -14.79, "lower_mark_eV": -14.9, "upper_mark_eV": -14.7}, "Al 3p": {"electrons_per_atom": 1.9, "centre_eV": null, "lower_mark_eV": null, "upper_mark_eV": -1.2}, "As 4s": {"electrons_per_atom": 1.6, "centre_eV": -9.69, "lower_mark_eV": -10.8, "upper_mark_eV": -6.2}, "As 4p": {"electrons_per_atom": 4.4, "centre_eV": -1.43, "lower_mark_eV": -3.8, "upper_mark_eV": -0.4}}, "shares_within_0.3_eV_of_the_valence_band_top_percent": {"As 4p": 92, "the rest": 8}, "shares_within_0.3_eV_of_the_conduction_band_bottom_percent": {"As 4s": 18, "As 4p": 10, "the rest": 71}, "shares_of_the_highest_filled_state_percent": {"As 4p": 95, "the rest": 5}, "shares_of_the_lowest_empty_state_percent": {"As 4s": 23, "As 4p": 2, "the rest": 76}}, "ground_state": {"method": "r²SCAN+rVV10", "program": "our DFT code", "energy_above_hull_meV_per_atom": 52, "magnetic_order": "none"}, "notes_on_the_results": {"notes": ["Part of Al 3p lies far down, among the s bands, which pull its lower mark down to −10.3 eV, and can pull its centre too, which comes out at −4.32 eV, so neither is given as a value.", "The highest energy at which Cs 5p holds most of the states is −8.63 eV, and the next band begins 3.85 eV above that. The highest energy at which K 3p holds most of the states is −14.68 eV, and the next band begins 2.95 eV above that.", "The rest of the states lies in shells that aren't named, such as most elements' outer s, or in no orbital, as between the atoms. At the conduction-band bottom it is so large that the named shells are a poor description. Most metals' empty p shells aren't projected on, so their neighbours' counts and shares take in part of that weight.", "The remaining notes are on the crystal's structure and ground state.", "At its size, the gap in r²SCAN+rVV10 is typically 20 to 40% too narrow, by our tests, and can be under half the real one."]}, "run_times": {"this_property": ["Our DFT code, r²SCAN+rVV10 single point with density of states (12 atoms, 5×5×5 k-mesh, 9×9×9 k-mesh for the density of states): 55 s on 16 vCPUs (Intel Xeon)."]}}